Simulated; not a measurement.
{"formula": "C13H9FN2O4", "space_group": "P2_1", "property": "orbital make-up of the electronic states", "method": {"name": "r²SCAN+rVV10, with Löwdin's projections of the states", "program": "our DFT code", "known_error": "In our tests on 61 crystals, our DFT code and VASP agreed within 0.05 eV on a centre and 1 point on a share nine times in ten, but another choice of orbitals often changes a share by 10 to 60% of itself, and typically moves a centre by 0.1 eV, or by 0.3 for an early metal's d and 0.7 for a metal's p."}, "notes": ["Our DFT code projects the states on free atoms' orbitals, made orthogonal by Löwdin's method, and our own script averages over energy, so counts and shares are approximate.", "A shell's centre is the mean energy of the middle 80% of its filled states, over all its element's atoms, and its marks are the means around their 10% and 90% points. Its count includes its share of the bonds, so a formally empty shell has one too.", "Energies are from the valence-band top, and states are counted down to −12 eV. A shell may have gaps between its marks, so its centre is a mean and needn't be a level. Weight in a distant band can pull a mark far out, and the centre too.", "The shares of the highest filled and the lowest empty state are means over any states that are degenerate with them. Those within 0.3 eV can differ, since a flatter band nearby can outweigh that state.", "The rest of the states lies in shells that aren't named, such as most elements' outer s, or in no orbital, as between the atoms.", "The remaining notes are on the crystal's structure and ground state.", "In a crystal of molecules, the gap in r²SCAN+rVV10 was typically 35 to 45% narrower than by G₀W₀ in our tests."], "caution": "Some of these results are doubtful; see the notes after them.", "structure": {"cell": {"a": 7.002, "b": 5.089, "c": 15.743, "beta": 100.83}, "sites": [["C", "2a", 0.049, 0, 0.1677], ["C", "2a", 0.1, 0.635, 0.3837], ["C", "2a", 0.1206, 0.6719, 0.8612], ["C", "2a", 0.1452, 0.497, 0.7271], ["C", "2a", 0.1623, 0.7188, 0.2979], ["C", "2a", 0.1648, 0.8246, 0.9348], ["C", "2a", 0.2346, 0.6742, 0.7979], ["C", "2a", 0.3058, 0.992, 0.4585], ["C", "2a", 0.3295, 0.9842, 0.9431], ["C", "2a", 0.37, 0.816, 0.3166], ["C", "2a", 0.3878, 0.0455, 0.379], ["C", "2a", 0.3977, 0.8321, 0.8054], ["C", "2a", 0.4439, 0.9888, 0.8793], ["H", "2a", 0.0758, 0.8231, 0.984], ["H", "2a", 0.1174, 0.7567, 0.5091], ["H", "2a", 0.3094, 0.2159, 0.3479], ["H", "2a", 0.3687, 0.1058, 1.0003], ["H", "2a", 0.4136, 0.8707, 0.2562], ["H", "2a", 0.4633, 0.6564, 0.3461], ["H", "2a", 0.4295, 0.6158, 0.1129], ["H", "2a", 0.4854, 0.8362, 0.7557], ["H", "2a", 0.4605, 0.6005, 0.6003], ["O", "2a", 0.0095, 0.4339, 0.388], ["O", "2a", 0.1814, 0.9489, 0.1309], ["O", "2a", 0.2006, 0.4365, 0.6618], ["O", "2a", 0.3511, 0.1151, 0.5252], ["N", "2a", 0.0281, 0.9028, 0.2494], ["N", "2a", 0.1698, 0.7899, 0.4537], ["F", "2a", 0.1554, 0.4912, 0.2479]], "relaxed_in": "r²SCAN+rVV10", "starting_structure": "a measured one from the Crystallography Open Database"}, "values": {"filled_shells": {"C 2p": {"electrons_per_atom": 2.5, "centre_eV": -4.99, "lower_mark_eV": -9.7, "upper_mark_eV": -1.2}, "H 1s": {"electrons_per_atom": 0.7, "centre_eV": -5.27, "lower_mark_eV": -9.8, "upper_mark_eV": -2.5}, "O 2p": {"electrons_per_atom": 4.6, "centre_eV": -3.03, "lower_mark_eV": -6.3, "upper_mark_eV": -0.3}, "N 2p": {"electrons_per_atom": 3.7, "centre_eV": -5.66, "lower_mark_eV": -10.8, "upper_mark_eV": -0.8}, "F 2p": {"electrons_per_atom": 5.3, "centre_eV": -5.02, "lower_mark_eV": -8.4, "upper_mark_eV": -2.7}}, "shares_within_0.3_eV_of_the_valence_band_top_percent": {"O 2p": 78, "C 2p": 11, "N 2p": 6, "H 1s": 1, "the rest": 3}, "shares_within_0.3_eV_of_the_conduction_band_bottom_percent": {"C 2p": 70, "O 2p": 27, "the rest": 2}, "shares_of_the_highest_filled_state_percent": {"O 2p": 78, "C 2p": 11, "N 2p": 6, "H 1s": 1, "the rest": 3}, "shares_of_the_lowest_empty_state_percent": {"C 2p": 71, "O 2p": 27, "the rest": 2}}, "ground_state": {"method": "r²SCAN+rVV10", "program": "our DFT code", "energy_above_hull_meV_per_atom": 237, "magnetic_order": "none"}, "notes_on_the_results": {"notes": ["What a shell has below the lowest energy that is counted, as in the 2s bands of N, O and F, is left out, so its count can be short. That limit may run through a band here, so the marks and centres of N 2p may depend on it."]}, "run_times": {"this_property": ["Our DFT code, r²SCAN+rVV10 single point with density of states (58 atoms, 60 k-points, 352-point k-mesh for the density of states): 3.1 min on 16 vCPUs (AMD EPYC)."]}}